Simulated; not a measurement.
{"formula": "NbMoZn4", "space_group": "F-43m", "property": "optical response and colour of a metal", "method": {"name": "r²SCAN", "program": "dft", "known_error": "In our tests on 21 metals, its reflectance near 633 nm missed the measured one by 4 percentage points in the median, but by 19 to 28 in copper, TiN and AuAl₂, and in an earlier test by 38 in VN."}, "notes": ["The spectrum is that of independent particles, without local fields or spin–orbit coupling. The free electrons' damping isn't calculated, but taken as 0.1 eV. The transitions between bands are smeared by 0.1 eV, and their lifetimes, which would smooth peaks and dips, are left out.", "A reflectance is a flat surface's at normal incidence, and the colour is that of its mirror reflection in daylight. They and ε are means over polarisations. The film is free-standing and has that mean ε, and the sunlight is AM1.5G. The sphere is far smaller than the wavelength, and a value for a range is a mean over photon energy. The dip is the lowest clear local minimum from 390 to 750 nm, and its place is only rough.", "The lowest plasmon is taken as the first energy at which ε₁ rises through zero with an ε₂ under 2, or under 5 if that zero is sharp. The strongest peak of energy loss can lie far higher. Over 8 eV ε₁ often grazes zero, so the plasmon can be many eV wide, and another zero could have counted. Its energy hasn't been tested against measurement."], "values": {"unscreened_plasma_energy_of_free_electrons_eV": 3.54, "lowest_plasmon_eV": 16.27, "interband_onset_eV": null, "reflectance_percent": {"450 nm": 58, "550 nm": 55, "633 nm": 54, "650 nm": 53}, "permittivity_at_633_nm": {"ε1": 9.5, "ε2": 26}, "dip_in_reflectance": {"wavelength_nm": 660, "reflectance_percent": 52}, "interband_ε2": {"0.5 eV": 50, "0.75 eV": 31, "1 eV": 30, "1.25 eV": 30, "1.5 eV": 29, "2 eV": 27, "3 eV": 19, "5 eV": 6.8}, "colour_CIELAB": {"L*": 79, "a*": 1, "b*": -2, "C*": 2}, "sunlight_absorbed_by_an_opaque_piece_percent": 44, "daylight_through_a_10_nm_film_percent": 17, "absorption_of_a_small_sphere_in_water_um2_per_um3": {"400 to 700 nm": 11, "700 to 1350 nm": 4.1}, "mean_interband_ε2_from_800_to_2500_nm": 32}, "structure": {"cell": {"a": 6.98}, "sites": [["Nb", "4a", 0, 0, 0], ["Mo", "4c", 0.25, 0.25, 0.25], ["Zn", "16e", 0.6246, 0.6246, 0.6246]], "relaxed_in": "r²SCAN", "starting_structure": "a calculated one from the Alexandria database"}, "ground_state": {"method": "r²SCAN", "program": "dft", "energy_above_hull_meV_per_atom": 0, "magnetic_order": "none"}, "notes_on_the_results": {"notes": ["The mean ε₁ first rises through zero at 0.74 eV, but with an ε₂ of 35 that is too damped to count as a plasmon. The lowest zero that is sharp, or has little loss, is the plasmon at 16.27 eV.", "Up to 8 eV, the mean ε₂ of the transitions between bands has local peaks of 51 at 0.5 eV and 20 at 6.5 eV. It is already over 1 at 0.3 eV, the lowest energy that is looked at, so no onset is given. A clear window, in which it stays under 1 just above the plasmon, is looked for only where the plasmon lies under 5 eV.", "Between 0.5 and 5 eV, a small sphere of it in water absorbs with its most prominent peak at 4.99 eV, where its cross-section for each volume is 62 μm² per μm³ and ε is −0.05 + 6.8i. The sphere's plasmon needs ε₁ near −3.5 and a small ε₂."]}, "run_times": {"this_property": ["r²SCAN single point with independent-particle optics (6 atoms, 9×9×9 k-mesh, 75 bands, k·p interpolation between the k-points): 28 s on 4 vCPUs (AMD EPYC)."]}}